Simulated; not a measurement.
{"formula": "Ba2Ru3O10", "space_group": "C2/m", "property": "lattice thermal conductivity", "of": {"temperature_K": 600}, "method": {"name": "the phonons' Boltzmann equation with three-phonon, four-phonon and isotope scattering but none by electrons or spins, and wave-like tunnelling between branches, on forces from r²SCAN", "program": "The DFT code, phono3py 4.13 and FourPhonon 1.3, with our own scripts for the force constants", "known_error": "In our test on six metals, against the lattice's part in published calculations that have the electrons' scattering, three came within 15% and three were about 2 to 4 times too high, and four carbides and nitrides that we checked for their high values were 4 to 9 times too high."}, "notes": ["The crystal is taken as perfectly ordered, and any mixing of its elements on one kind of site, as in a solid solution, would usually lower the conductivity, and greatly if their masses differ widely.", "The conductivity is a mean over directions, for the perfect lattice as it is at 0 K, whether or not that survives to this temperature.", "The force constants were fitted to the forces in 36 randomly displaced supercells, without the long-range forces of Born charges, which need a gap.", "In r²SCAN the crystal has no gap, or one of under 0.1 eV. Heat that electrons carry, which is most of a good metal's, is left out, and so is their scattering of phonons. In our test, InAs, InSb and black phosphorus, whose calculated gaps are under 0.1 eV, came within 13% of their measured conductivities. Cu, TiC and θ-TaN came within 15% of the lattice's part in published calculations that have that scattering, but W was 4 times as high. Al was about 2 to 3.5 times as high as published even without it. TiN, HfN, TaC and NbC, which were checked for their high values, were 4 to 9 times as high as published lattice parts.", "The strongest bonds set the cubic forces' share, which says little of a loosely held atom.", "The carriers' medians are weighted by the heat that each mode carries, and that of the free path needn't be the product of the other two. These medians follow whichever modes still carry the heat, so more scattering can raise them.", "Branches are counted from the lowest at each wavevector.", "The phonons' mesh has 210 wavevectors, and a listed mode's share of the heat is that of all its equivalent wavevectors together. The modes nearest Γ also stand for the longer waves that the mesh misses, so their shares, and those of the lowest frequencies, depend on the mesh. The four-phonon rates are sampled at random, so the lifetime and share of a mode that is scattered mostly that way can be far off.", "Tunnelling between branches is in the conductivity, and is left out of the shares of the heat and of the medians.", "An element's sites are numbered in the order in which the structure lists them.", "The heat capacity and the diffusivity too are the vibrations' alone.", "The supercells' electrons are smeared by 0.2 eV, which weakens any anomaly that comes from the Fermi surface.", "Wavevectors q are in the reciprocal axes of the conventional cell.", "The remaining notes are on the crystal's structure and ground state.", "Without a U, r²SCAN can turn an insulating oxide or halide with moments into a metal.", "r²SCAN can give a metal moments that are too large, or that the real one lacks, and can choose the wrong order."], "caution": "Some of these results are doubtful; see the notes after them.", "structure": {"cell": {"a": 18.344, "b": 5.856, "c": 7.826, "beta": 112.14}, "sites": [["Ba", "4i", 0.1117, 0, 0.7279], ["Ba", "4i", 0.2133, 0, 0.2988], ["Ru", "4g", 0, 0.2603, 0], ["Ru", "4i", 0.3189, 0, 0.9822], ["Ru", "4i", 0.4184, 0, 0.5259], ["O", "4e", 0.25, 0.25, 0], ["O", "4h", 0, 0.2951, 0.5], ["O", "4i", 0.0198, 0, 0.1616], ["O", "4i", 0.269, 0, 0.7324], ["O", "4i", 0.3633, 0, 0.2625], ["O", "4i", 0.4747, 0, 0.8042], ["O", "8j", 0.1082, 0.2657, 0.0191], ["O", "8j", 0.1367, 0.2599, 0.4566]], "relaxed_in": "r²SCAN", "starting_structure": "a calculated one from the Alexandria database"}, "values": {"conductivity_W_per_m_K": 1.1, "conductivity_by_axis_W_per_m_K": {"a": 1.2, "b": 1.0, "c": 1.0}, "principal_conductivities_W_per_m_K": [1.0, 1.0, 1.2], "isotopically_pure_conductivity_W_per_m_K": 1.1, "conductivity_in_100_nm_grains_W_per_m_K": 1.0, "conductivity_by_axis_within_one_100_nm_grain_W_per_m_K": {"a": 1.1, "b": 1.0, "c": 0.98}, "frequency_below_which_heat_is_carried_in_100_nm_grains_cm-1": {"50%": 63, "90%": 384}, "percent_of_heat_by_the_lowest_three_branches_in_100_nm_grains": 53, "lattice_thermal_diffusivity_mm2_per_s": 0.37, "isochoric_heat_capacity_MJ_per_m3_K": 2.97, "heat_carriers": {"median_free_path_nm": 4.0, "median_speed_km_per_s": 2.3, "median_lifetime_ps": 1.8, "percent_of_heat_capacity_that_carries_half_the_heat": 0.61}, "frequency_below_which_heat_is_carried_cm-1": {"50%": 53, "90%": 362}, "percent_of_heat_by_frequency_cm-1": {"0 to 50": 47, "50 to 100": 19, "100 to 150": 9, "150 to 200": 6, "200 to 250": 5, "250 to 300": 2, "300 to 350": 1, "350 to 400": 3, "400 to 450": 3, "over 450": 5}, "percent_of_heat_by_branch": {"1": 10, "2": 30, "3": 17, "4": 3, "5": 1, "6": 1, "7 to 90": 37}, "modes_that_carry_the_most_heat": [{"branch": 3, "at": "q = (1/3, 0, 0)", "equivalent_wavevectors": 2, "frequency_cm-1": 39, "speed_km_per_s": 5.7, "lifetime_ps": 7.8, "percent_of_heat": 6.5}, {"branch": 2, "at": "q = (1/3, 0, 0)", "equivalent_wavevectors": 2, "frequency_cm-1": 20, "speed_km_per_s": 3.0, "lifetime_ps": 17, "percent_of_heat": 4.1}, {"branch": 3, "at": "q = (1/3, 0, −1/5)", "equivalent_wavevectors": 2, "frequency_cm-1": 48, "speed_km_per_s": 5.2, "lifetime_ps": 3.7, "percent_of_heat": 3.7}, {"branch": 2, "at": "q = (0, 0, 1/5)", "equivalent_wavevectors": 2, "frequency_cm-1": 30, "speed_km_per_s": 3.2, "lifetime_ps": 9.5, "percent_of_heat": 3.6}, {"branch": 1, "at": "q = (0, 0, 1/5)", "equivalent_wavevectors": 2, "frequency_cm-1": 28, "speed_km_per_s": 2.9, "lifetime_ps": 10.0, "percent_of_heat": 3.1}, {"branch": 2, "at": "q = (1/3, 0, −1/5)", "equivalent_wavevectors": 2, "frequency_cm-1": 26, "speed_km_per_s": 2.9, "lifetime_ps": 8.3, "percent_of_heat": 2.5}, {"branch": 2, "at": "q = (1/3, 1/7, 0)", "equivalent_wavevectors": 4, "frequency_cm-1": 33, "speed_km_per_s": 3.0, "lifetime_ps": 4.7, "percent_of_heat": 2.4}, {"branch": 2, "at": "q = (0, 1/7, 0)", "equivalent_wavevectors": 2, "frequency_cm-1": 27, "speed_km_per_s": 3.3, "lifetime_ps": 5.8, "percent_of_heat": 2.3}], "heat_capacity_weighted_anharmonic_linewidth_percent_of_frequency": 7.4, "cubic_forces_at_classical_thermal_displacements_percent_of_harmonic": 24, "four_phonon_percent_of_heat_carrying_phonons_scattering": 20, "tunnelling_percent_of_conductivity": 51}, "ground_state": {"method": "r²SCAN", "program": "dft", "energy_above_hull_meV_per_atom": 24, "magnetic_order": "ferrimagnetic"}, "notes_on_the_results": {"notes": ["The direction of the lowest principal value lies along b.", "The forces are those of the ferrimagnetic state that was calculated, at 0 K. Its spins then have less symmetry than the crystal, so the fit averages the force constants over their domains, and misses the harmonic forces by 3.3%. Heat that the spins carry is left out, and so is their scattering of phonons. That scattering would lower the lattice's part, above all where the spins are disordered.", "The conductivity would be 20% higher without four-phonon scattering, and unchanged in the relaxation-time approximation.", "Our own correction for the longest sound waves, which phono3py's mesh samples poorly, gives 7% of the conductivity.", "The grains' walls are taken to scatter every phonon. The conductivity in grains includes 0.56 W/(m K) of tunnelling, which was calculated again with the walls' scattering added to the modes' widths. The values by axis within one grain include tunnelling.", "Tunnelling isn't calculated again for the mean values without four-phonon scattering and with one isotope of each element, but is held at 0.56 W/(m K).", "By the fitted force constants, the lowest optical mode at Γ is 60 cm⁻¹, with 49% of its kinetic energy on O (43% on O8), 28% on Ru (27% on Ru3) and 23% on Ba (21% on Ba2); and the lowest mode of the waves that double the cell, at the zone-boundary point q = (1, 0, 0), is 33 cm⁻¹, moving the atoms mostly along b, with 41% of its kinetic energy on Ba (32% on Ba2), 36% on Ru (26% on Ru3 and 10% on Ru2) and 23% on O (13% on O8). Under 40 cm⁻¹ the fit can be off by tens of cm⁻¹, and can hide a weak instability. A mode can be low because its atoms are heavy, so these shares needn't show which atom is held most loosely.", "At 600 K its phonons are strongly damped. Heat then also shifts their frequencies, which is left out, and can change the value by a third or more.", "A separate calculation of its harmonic spectrum, by frozen waves, found no imaginary mode at its own wavevectors.", "The remaining notes are on the crystal's structure and ground state.", "In its magnetic order, a distortion strains the crystal by up to 0.5% and shifts atoms by up to 0.08 Å, which is averaged out in the structure that is given.", "The ground state leaves out spin–orbit coupling, which is strong on Ru, and can change or remove the moments, and with them the order and any gap."]}, "run_times": {"this_property": ["Drawing of randomly displaced supercells: 7 s on 4 vCPUs (AMD EPYC).", "r²SCAN single point, 6 runs (300 atoms, spin-polarised): from 7.0 min to 14 min (both of those: 12 k-points) on 32 vCPUs, summing to 56 min.", "r²SCAN single point, 34 runs (spin-polarised): from 4.9 min (180 atoms, 12 k-points) to 13 min (240 atoms, 12 k-points) on 16 vCPUs (AMD EPYC), summing to 5.0 h.", "phono3py and FourPhonon, phonon Boltzmann transport with three-phonon scattering and randomly sampled four-phonon processes, after a fit of force constants to given forces (30 atoms, 210 three-phonon q-points): 15 min on 16 vCPUs (AMD EPYC).", "Together these used 114 vCPU-hours."]}}